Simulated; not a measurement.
{"material": "ZrGe on 6H-SiC(000-1)", "family": "contacts to silicon carbide", "design": {"semiconductor": "6H-SiC", "face": "(000-1)", "contact": "ZrGe"}, "name": "ZrGe on 6H-SiC(000-1)", "semiconductor": "6H-SiC", "semiconductor_face": "(000-1)", "contact": "ZrGe", "contact_structure": "FeB type", "contact_space_group": "Pnma", "spin": "none, so any magnetic order is left out", "terminating_element": null, "segregated_element": null, "method": "Periodic cells of alternating semiconductor and contact, each with two interfaces and its own orientation of the contact, which takes the strain. The learned potential PET-MAD chose each cell's endings and arrangement. Our DFT code then relaxed all but the semiconductor's middle in r²SCAN (PAW, 480 eV). A barrier joins r²SCAN's Fermi level to the bulk's HSE06 band edges through the electrostatic potential in that middle, with spin–orbit coupling in the valence edge. It is the named face's, and the interface energy is the mean of that face's and the opposite one's. The interface energy is against the bulk semiconductor and the strained contact, whose strain energy is the learned potential's, at the chemical potentials given, which are in the middle of any range that is left free, and against the pure element for any added atoms. That with no reservoir has each cell at the potentials that favour it least, of those that the two crystals allow. A relaxation has settled once its forces are under 0.12 eV/Å and the next step promises under 0.03 eV, or once they are under 0.35 eV/Å and two steps have gained under 0.03 eV.", "check_against_measurements": {"summary": "This method failed its comparison with measurements on such contacts. Against 8 published barriers of cleanly laid or reacted contacts on bare 6H-SiC, it was 0.39 eV off (root mean square), and 0.18 eV too high on average. Seven more, on oxygen-covered 3C-SiC, were 0.71 eV too low. Over all 15, the difference between two contacts was 0.51 eV off, which is worse than the 0.41 eV of predicting none, and had the right sign in only 12 of 23 pairs that differ by 0.2 eV or more. Most compounds, and interface energies, are unchecked. The calculated gaps are 0.11 to 0.14 eV under the measured ones in Hara's thesis (Kyoto University). So these values are this method's, and aren't known to be a real contact's.", "properties": {}}, "notes": ["with one cell, the barrier is that of the arrangement found, and another search could give a different one", "on this polar face the barrier is rough, as the potential's slope in the semiconductor's middle is followed in a straight line to the face", "every interface is clean and at 0 K; the search lets the outer 3 to 4 Å of each crystal mix, which for a reactive metal can take up most or all of the contact, as that may be only 11 Å thick", "the search is short and can miss the lowest arrangement, and the barriers have no image lowering or band bending", "the k-mesh is shifted to leave out the zone's centre, so states at a band's very edge aren't sampled; a negative barrier means that the Fermi level lies in the band, and its size is rough", "VASP supplied the band edges' small steps from the k-mesh to the true extrema, and the spin–orbit shift", "the search could add or remove outer atoms, so the element that meets the contact needn't be the one that usually ends this face"], "electron_barrier_eV": 0.92, "hole_barrier_eV": 1.99, "hse06_band_gap_eV": 2.91, "interface_energy_J_per_m2": 1.85, "interface_energy_with_no_reservoir_J_per_m2": 2.6, "values_are": "means over the cells", "cells_without_a_result": 0, "barrier_standard_error_eV": 0.27, "barrier_standard_error_is": "from the 0.27 eV by which such a contact's cells usually scatter", "chemical_potentials_against_the_elements_eV": {"Si": -0.36, "C": -0.36, "Zr": -0.88, "Ge": -0.88}, "cells": [{"contact_face": "(100)", "contact_strains_percent": [4.9, -1.5], "area_angstrom2": 65.6, "formula": "C72Ge18Si72Zr25", "electron_barrier_eV": 0.92, "hole_barrier_eV": 1.99, "interface_energy_J_per_m2": 1.85, "rough_electron_barrier_at_the_opposite_face_eV": 0.72, "k_mesh": [6, 2, 1], "largest_force_eV_per_angstrom": 0.112, "relaxation_settled": true, "thickest_mixed_layer_angstrom": 0.0, "contact_atoms": 43, "contact_atoms_over_3.6_angstrom_from_the_semiconductors": 29, "structure_from_the_learned_potential": {"lattice_angstrom": [[4.615, 2.664, 0.0], [-6.153, 10.658, 0.0], [-3.203, 1.155, 35.557]], "species": ["Ge", "Ge", "Ge", "Ge", "Ge", "Zr", "Zr", "Ge", "Zr", "Zr", "Zr", "Zr", "Zr", "Si", "Si", "Si", "Si", "Si", "Si", "Si", "Si", "C", "C", "C", "C", "C", "C", "C", "C", "Si", "Si", "Si", "Si", "Si", "Si", "Si", "Si", "C", "C", "C", "C", "C", "C", "C", "C", "Si", "Si", "Si", "Si", "Si", "Si", "Si", "Si", "C", "C", "C", "C", "C", "C", "C", "C", "Si", "Si", "Si", "Si", "Si", "Si", "Si", "Si", "C", "C", "C", "C", "C", "C", "C", "C", "Si", "Si", "Si", "Si", "Si", "Si", "Si", "Si", "C", "C", "C", "C", "C", "C", "C", "C", "Si", "Si", "Si", "Si", "Si", "Si", "Si", "Si", "C", "C", "C", "C", "C", "C", "C", "C", "Si", "Si", "Si", "Si", "Si", "Si", "Si", "Si", "C", "C", "C", "C", "C", "C", "C", "C", "Si", "Si", "Si", "Si", "Si", "Si", "Si", "Si", "C", "C", "C", "C", "C", "C", "C", "C", "Si", "Si", "Si", "Si", "Si", "Si", "Si", "Si", "C", "C", "C", "C", "C", "C", "C", "C", "Zr", "Zr", "Zr", "Zr", "Zr", "Zr", "Ge", "Ge", "Ge", "Ge", "Ge", "Ge", "Zr", "Zr", "Zr", "Zr", "Zr", "Zr", "Ge", "Ge", "Ge", "Ge", "Ge", "Ge", "Zr", "Zr", "Zr", "Zr", "Zr", "Zr"], "cartesian_positions_angstrom": [[0.203, 5.459, -14.941], [2.27, 2.026, -14.804], [-1.705, 8.941, -14.803], [2.634, 4.723, -14.486], [0.787, 7.921, -14.468], [0.091, 3.434, -12.959], [-1.599, 6.361, -12.944], [-1.272, 11.706, -12.872], [1.551, 6.225, -12.492], [-4.525, 11.451, -12.425], [-3.114, 9.007, -12.428], [-0.147, 9.153, -12.388], [3.231, 3.299, -12.392], [-1.476, 4.477, -10.479], [1.534, 4.402, -10.438], [-0.036, 7.123, -10.437], [0.025, 1.804, -10.377], [-3.043, 7.116, -10.374], [-4.674, 9.736, -10.287], [-3.06, 12.373, -10.272], [-1.586, 9.818, -10.271], [1.556, 6.229, -9.9], [0.0, 8.898, -9.808], [3.09, 3.548, -9.808], [-1.525, 6.218, -9.774], [0.006, 3.566, -9.773], [-4.634, 11.53, -9.736], [-3.102, 8.876, -9.734], [-1.553, 11.54, -9.615], [1.546, 6.224, -7.945], [0.0, 8.886, -7.887], [3.079, 3.554, -7.888], [-1.531, 6.218, -7.879], [0.003, 3.56, -7.879], [1.531, 0.885, -7.84], [-3.085, 8.88, -7.838], [-1.543, 11.545, -7.77], [-1.543, 2.672, -7.29], [-3.074, 5.324, -7.29], [0.014, 5.338, -7.286], [1.54, 2.671, -7.264], [-1.533, 7.994, -7.264], [4.605, 2.678, -7.225], [0.006, 10.645, -7.224], [-3.091, 10.652, -7.217], [-4.609, 7.985, -5.331], [-3.083, 10.654, -5.327], [-3.074, 5.324, -5.368], [-1.533, 7.992, -5.353], [-1.541, 2.67, -5.368], [0.008, 5.334, -5.367], [-0.005, 0.01, -5.331], [1.539, 2.67, -5.353], [-1.538, 11.547, -4.72], [1.537, 0.895, -4.717], [0.005, 8.873, -4.725], [-3.071, 8.876, -4.717], [1.54, 6.218, -4.733], [-1.537, 6.214, -4.738], [3.072, 3.561, -4.725], [-0.002, 3.557, -4.738], [-1.538, 11.546, -2.831], [1.538, 0.888, -2.831], [0.0, 8.882, -2.831], [-3.077, 8.882, -2.831], [1.538, 6.217, -2.831], [-1.538, 6.217, -2.831], [3.077, 3.553, -2.831], [0.0, 3.553, -2.831], [-3.077, 12.434, -2.204], [0.0, 1.776, -2.204], [-1.538, 9.77, -2.204], [-4.615, 9.77, -2.204], [0.0, 7.105, -2.204], [-3.077, 7.105, -2.204], [1.538, 4.441, -2.204], [-1.538, 4.441, -2.204], [-3.077, 12.434, -0.317], [0.0, 1.776, -0.317], [-1.538, 9.77, -0.317], [-4.615, 9.77, -0.317], [0.0, 7.105, -0.317], [-3.077, 7.105, -0.317], [1.538, 4.441, -0.317], [-1.538, 4.441, -0.317], [-4.615, 7.993, 0.307], [-3.077, 10.658, 0.307], [-3.077, 5.329, 0.307], [-1.538, 7.993, 0.307], [-1.538, 2.664, 0.307], [0.0, 5.329, 0.307], [0.0, 0.0, 0.307], [1.538, 2.664, 0.307], [-4.615, 7.993, 2.2], [-3.077, 10.658, 2.2], [-3.077, 5.329, 2.2], [-1.538, 7.993, 2.2], [-1.538, 2.664, 2.2], [0.0, 5.329, 2.2], [0.0, 0.0, 2.2], [1.538, 2.664, 2.2], [-3.077, 12.434, 2.831], [0.0, 1.776, 2.831], [-1.538, 9.77, 2.831], [-4.615, 9.77, 2.831], [0.0, 7.105, 2.831], [-3.077, 7.105, 2.831], [1.538, 4.441, 2.831], [-1.538, 4.441, 2.831], [-3.084, 12.438, 4.716], [-0.002, 1.776, 4.722], [-1.537, 9.768, 4.709], [-4.616, 9.773, 4.714], [0.002, 7.093, 4.717], [-3.073, 7.1, 4.714], [1.539, 4.44, 4.726], [-1.538, 4.436, 4.723], [-1.546, 11.552, 5.328], [1.533, 0.891, 5.355], [0.003, 8.868, 5.328], [-3.075, 8.881, 5.33], [1.542, 6.213, 5.366], [-1.537, 6.208, 5.356], [3.077, 3.555, 5.365], [0.001, 3.551, 5.361], [-0.007, 8.853, 7.198], [-1.563, 11.549, 7.197], [-3.077, 8.878, 7.206], [0.013, 3.558, 7.248], [3.085, 3.556, 7.252], [1.537, 0.892, 7.244], [-1.534, 6.209, 7.246], [1.548, 6.218, 7.255], [-0.026, 10.64, 7.752], [-3.083, 10.654, 7.839], [-1.542, 7.985, 7.839], [0.015, 5.325, 7.882], [1.546, 2.675, 7.88], [-1.521, 2.67, 7.898], [-3.078, 5.329, 7.886], [-6.151, 10.652, 7.882], [-0.085, 10.601, 9.585], [-1.605, 7.999, 9.738], [-3.099, 10.592, 9.74], [-1.524, 2.67, 9.794], [0.043, 5.371, 9.78], [1.596, 2.678, 9.776], [1.48, 8.06, 9.789], [-1.504, 13.235, 9.783], [-3.178, 8.818, 10.27], [-1.506, 6.252, 10.414], [-4.567, 11.552, 10.409], [-1.552, 11.463, 10.413], [-0.081, 8.908, 10.416], [1.548, 6.236, 10.476], [3.101, 3.541, 10.477], [0.041, 3.574, 10.495], [-1.642, 4.612, 12.008], [0.091, 1.601, 12.005], [-4.3, 8.24, 12.123], [1.509, 4.438, 12.46], [-2.895, 11.811, 12.433], [-0.488, 7.625, 12.451], [-2.984, 6.452, 13.656], [-5.191, 10.245, 13.688], [-1.024, 2.946, 13.977], [-2.365, 9.349, 13.928], [1.54, 2.217, 14.335], [-0.39, 5.572, 14.335], [1.714, 6.926, 15.323], [-0.333, 10.57, 15.242], [3.735, 3.341, 15.412], [0.442, 3.779, 16.366], [-1.613, 7.46, 16.091], [-3.688, 10.937, 16.171], [2.8, 5.17, 17.298], [0.796, 8.816, 17.07], [-1.284, 12.335, 17.249], [0.364, 6.139, 17.806], [-1.704, 9.788, 17.74], [2.363, 2.538, 18.046], [-1.904, 4.915, 18.699], [-3.885, 8.424, 18.668], [0.144, 1.29, 18.904], [1.458, 4.487, 19.869], [-0.528, 8.058, 19.549], [-2.558, 11.483, 19.843]]}, "structure_relaxed_in_r2scan": {"lattice_angstrom": [[4.615, 2.664, 0.0], [-6.153, 10.658, 0.0], [-3.212, 1.152, 35.607]], "species": ["Ge", "Ge", "Ge", "Ge", "Ge", "Zr", "Zr", "Ge", "Zr", "Zr", "Zr", "Zr", "Zr", "Si", "Si", "Si", "Si", "Si", "Si", "Si", "Si", "C", "C", "C", "C", "C", "C", "C", "C", "Si", "Si", "Si", "Si", "Si", "Si", "Si", "Si", "C", "C", "C", "C", "C", "C", "C", "C", "Si", "Si", "Si", "Si", "Si", "Si", "Si", "Si", "C", "C", "C", "C", "C", "C", "C", "C", "Si", "Si", "Si", "Si", "Si", "Si", "Si", "Si", "C", "C", "C", "C", "C", "C", "C", "C", "Si", "Si", "Si", "Si", "Si", "Si", "Si", "Si", "C", "C", "C", "C", "C", "C", "C", "C", "Si", "Si", "Si", "Si", "Si", "Si", "Si", "Si", "C", "C", "C", "C", "C", "C", "C", "C", "Si", "Si", "Si", "Si", "Si", "Si", "Si", "Si", "C", "C", "C", "C", "C", "C", "C", "C", "Si", "Si", "Si", "Si", "Si", "Si", "Si", "Si", "C", "C", "C", "C", "C", "C", "C", "C", "Si", "Si", "Si", "Si", "Si", "Si", "Si", "Si", "C", "C", "C", "C", "C", "C", "C", "C", "Zr", "Zr", "Zr", "Zr", "Zr", "Zr", "Ge", "Ge", "Ge", "Ge", "Ge", "Ge", "Zr", "Zr", "Zr", "Zr", "Zr", "Zr", "Ge", "Ge", "Ge", "Ge", "Ge", "Ge", "Zr", "Zr", "Zr", "Zr", "Zr", "Zr"], "cartesian_positions_angstrom": [[0.179, 5.435, -15.008], [2.251, 2.049, -14.822], [-1.713, 8.902, -14.826], [2.587, 4.67, -14.481], [0.721, 7.896, -14.478], [0.089, 3.397, -13.115], [-1.632, 6.372, -13.116], [-1.339, 11.666, -12.909], [1.564, 6.231, -12.502], [-4.526, 11.462, -12.433], [-3.106, 9.003, -12.436], [-0.14, 9.136, -12.368], [3.226, 3.31, -12.365], [-1.461, 4.485, -10.503], [1.524, 4.4, -10.444], [-0.043, 7.114, -10.445], [0.026, 1.836, -10.407], [-3.014, 7.099, -10.409], [-4.68, 9.734, -10.326], [-3.058, 12.38, -10.281], [-1.579, 9.814, -10.282], [1.556, 6.229, -9.884], [0.006, 8.9, -9.795], [3.095, 3.55, -9.794], [-1.518, 6.211, -9.74], [0.005, 3.575, -9.738], [-4.635, 11.534, -9.732], [-3.099, 8.871, -9.733], [-1.552, 11.539, -9.626], [1.548, 6.224, -7.942], [0.007, 8.887, -7.888], [3.084, 3.558, -7.887], [-1.526, 6.217, -7.872], [0.005, 3.565, -7.871], [1.53, 0.885, -7.846], [-3.084, 8.877, -7.846], [-1.542, 11.544, -7.784], [-1.54, 2.672, -7.276], [-3.071, 5.325, -7.277], [0.019, 5.341, -7.265], [1.545, 2.67, -7.256], [-1.531, 7.997, -7.257], [4.608, 2.675, -7.22], [0.005, 10.648, -7.22], [-3.09, 10.651, -7.217], [-4.61, 7.986, -5.335], [-3.084, 10.654, -5.331], [-3.074, 5.324, -5.366], [-1.533, 7.993, -5.354], [-1.542, 2.67, -5.365], [0.009, 5.335, -5.362], [-0.004, 0.009, -5.334], [1.541, 2.669, -5.353], [-1.538, 11.546, -4.717], [1.537, 0.894, -4.714], [0.005, 8.875, -4.72], [-3.073, 8.878, -4.714], [1.541, 6.219, -4.725], [-1.536, 6.216, -4.732], [3.073, 3.56, -4.72], [-0.001, 3.556, -4.732], [-1.538, 11.546, -2.831], [1.538, 0.888, -2.831], [0.0, 8.882, -2.831], [-3.077, 8.882, -2.831], [1.538, 6.217, -2.831], [-1.538, 6.217, -2.831], [3.077, 3.553, -2.831], [0.0, 3.553, -2.831], [-3.077, 12.434, -2.204], [0.0, 1.776, -2.204], [-1.538, 9.77, -2.204], [-4.615, 9.77, -2.204], [0.0, 7.105, -2.204], [-3.077, 7.105, -2.204], [1.538, 4.441, -2.204], [-1.538, 4.441, -2.204], [-3.077, 12.434, -0.317], [0.0, 1.776, -0.317], [-1.538, 9.77, -0.317], [-4.615, 9.77, -0.317], [0.0, 7.105, -0.317], [-3.077, 7.105, -0.317], [1.538, 4.441, -0.317], [-1.538, 4.441, -0.317], [-4.615, 7.993, 0.307], [-3.077, 10.658, 0.307], [-3.077, 5.329, 0.307], [-1.538, 7.993, 0.307], [-1.538, 2.664, 0.307], [0.0, 5.329, 0.307], [0.0, 0.0, 0.307], [1.538, 2.664, 0.307], [-4.615, 7.993, 2.2], [-3.077, 10.658, 2.2], [-3.077, 5.329, 2.2], [-1.538, 7.993, 2.2], [-1.538, 2.664, 2.2], [0.0, 5.329, 2.2], [0.0, 0.0, 2.2], [1.538, 2.664, 2.2], [-3.077, 12.434, 2.831], [0.0, 1.776, 2.831], [-1.538, 9.77, 2.831], [-4.615, 9.77, 2.831], [0.0, 7.105, 2.831], [-3.077, 7.105, 2.831], [1.538, 4.441, 2.831], [-1.538, 4.441, 2.831], [-3.079, 12.44, 4.717], [0.002, 1.78, 4.723], [-1.536, 9.771, 4.71], [-4.613, 9.776, 4.715], [0.004, 7.099, 4.716], [-3.07, 7.104, 4.714], [1.542, 4.443, 4.725], [-1.534, 4.44, 4.723], [-1.541, 11.554, 5.328], [1.538, 0.894, 5.354], [0.006, 8.875, 5.327], [-3.072, 8.884, 5.331], [1.545, 6.218, 5.36], [-1.534, 6.213, 5.353], [3.081, 3.557, 5.36], [0.005, 3.555, 5.357], [-0.003, 8.864, 7.201], [-1.555, 11.551, 7.203], [-3.07, 8.885, 7.21], [0.018, 3.562, 7.248], [3.088, 3.56, 7.254], [1.544, 0.895, 7.249], [-1.53, 6.216, 7.246], [1.55, 6.222, 7.254], [-0.016, 10.648, 7.765], [-3.073, 10.659, 7.843], [-1.535, 7.993, 7.837], [0.017, 5.33, 7.883], [1.549, 2.679, 7.883], [-1.515, 2.678, 7.883], [-3.076, 5.336, 7.878], [-6.146, 10.655, 7.877], [-0.049, 10.624, 9.602], [-1.584, 8.017, 9.737], [-3.075, 10.603, 9.748], [-1.525, 2.669, 9.784], [0.035, 5.373, 9.784], [1.595, 2.672, 9.786], [1.481, 8.059, 9.783], [-1.507, 13.243, 9.781], [-3.146, 8.835, 10.287], [-1.513, 6.258, 10.407], [-4.565, 11.547, 10.404], [-1.533, 11.479, 10.425], [-0.061, 8.918, 10.424], [1.557, 6.227, 10.45], [3.099, 3.56, 10.45], [0.028, 3.57, 10.491], [-1.672, 4.615, 11.997], [0.097, 1.568, 12.01], [-4.374, 8.174, 12.121], [1.499, 4.403, 12.46], [-2.91, 11.636, 12.495], [-0.714, 7.705, 12.494], [-3.093, 6.407, 13.685], [-5.207, 10.192, 13.721], [-0.969, 2.985, 13.962], [-2.48, 9.312, 14.083], [1.578, 2.199, 14.359], [-0.388, 5.61, 14.319], [1.738, 6.909, 15.344], [-0.359, 10.564, 15.294], [3.762, 3.381, 15.43], [0.452, 3.79, 16.358], [-1.662, 7.41, 16.093], [-3.707, 10.937, 16.198], [2.819, 5.17, 17.325], [0.744, 8.772, 17.094], [-1.321, 12.341, 17.285], [0.338, 6.145, 17.798], [-1.748, 9.73, 17.747], [2.359, 2.55, 18.083], [-1.931, 4.914, 18.712], [-3.935, 8.374, 18.696], [0.145, 1.294, 19.001], [1.42, 4.533, 19.865], [-0.591, 8.007, 19.56], [-2.567, 11.437, 19.844]]}}], "notes_on_the_results": {"notes": ["the search could add or remove atoms at the chemical potentials given, as if from a reservoir, and the interface energy includes what that gained; had the two crystals been their only source, with pure elements left over, the same cells would give 2.60 J/m², or less if those elements reacted in turn"]}, "run_times": ["structure search with the learned potential PET-MAD, 2 runs (174 to 187 atoms): 648 to 932 s each on 16 vCPUs (AMD EPYC).", "r²SCAN relaxation in our DFT code (187 atoms): 205 s on 16 vCPUs (AMD EPYC).", "r²SCAN single point in our DFT code (187 atoms): 449 s on 16 vCPUs (AMD EPYC)."]}